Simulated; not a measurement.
{"formula": "Ag3Au2Ge", "space_group": "Imma", "property": "Bader charges", "method": {"name": "r²SCAN, with Bader's analysis of the density", "program": "our DFT code", "known_error": "In our tests on over 100 crystals, our DFT code's and VASP's mean charges of an element differed by 0.01 e in the median, and by about 0.3 e at most, in perchlorates, where our DFT code's match a calculation with all the electrons."}, "notes": ["Sites are numbered by element in the order of the structure's list, and are given only where an element's atoms differ by 0.05 e or more.", "A Bader charge is not an oxidation state: in a salt it's usually smaller, and in an alloy it also counts how the atoms share the space.", "Our own script averages the atoms' charges, and gives any maximum of the density on a bond between two like atoms of a non-metal or metalloid to those atoms.", "Electrons between the atoms, as in an electride, count as an atom's unless the density has a maximum there.", "The values leave out spin–orbit coupling."], "values": {"mean_charges_e": {"Ag": 0.14, "Au": -0.36, "Ge": 0.31}, "charges_of_unlike_sites_e": {"Ag1": 0.07, "Ag2": 0.17}, "mean_basin_volumes_Å3": {"Ag": 17.4, "Au": 19.9, "Ge": 15.5}}, "structure": {"cell": {"a": 5.806, "b": 14.57, "c": 5.078}, "sites": [["Ag", "4e", 0, 0.25, 0.0772], ["Ag", "8h", 0, 0.0601, 0.2495], ["Au", "8g", 0.25, 0.6083, 0.25], ["Ge", "4e", 0, 0.25, 0.5672]], "relaxed_in": "r²SCAN", "starting_structure": "a calculated one from the Alexandria database"}, "ground_state": {"method": "r²SCAN", "program": "our DFT code", "energy_above_hull_meV_per_atom": 131, "magnetic_order": "none"}, "run_times": {"this_property": ["Our DFT code, r²SCAN single point with Bader charges (12 atoms, 400 k-points): 77 s on 4 vCPUs (Intel Xeon)."]}}